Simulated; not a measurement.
{"formula": "PdTe", "space_group": "P6_3/mmc", "property": "plasma frequency and Fermi velocity", "method": {"name": "r²SCAN", "program": "The DFT code and BoltzTraP2 26.3.1", "known_error": "In our tests on 28 metals, its plasma frequencies missed the measured ones by 13% in the median and were mostly too high, most of all in the magnets Fe and FeSn, at 1.7 and 2.6 times the measured."}, "notes": ["BoltzTraP2 interpolated the bands from 1152 irreducible k-points. The sums over the Fermi surface are at 300 K, without spin–orbit coupling. The plasma frequency is Drude's, unscreened. All electrons are taken to have one mean free path λ, which isn't calculated. Correlations that make electrons heavier are left out."], "caution": "Some of these results are doubtful; see the notes after them.", "structure": {"cell": {"a": 4.183, "c": 5.739}, "sites": [["Pd", "2a", 0, 0, 0], ["Te", "2c", "1/3", "2/3", 0.25]], "relaxed_in": "r²SCAN", "starting_structure": "a measured one from the Crystallography Open Database"}, "values": {"plasma_frequency_eV": 5.38, "rms_fermi_velocity_1e5_m_per_s": 6.17, "resistivity_times_mean_free_path_1e-16_ohm_m2": 11.8, "lowest_plasma_frequency_eV": 4.94, "highest_plasma_frequency_eV": 6.17, "resistivity_times_mean_free_path_along_best_axis_1e-16_ohm_m2": 8.51, "resistivity_times_mean_free_path_along_worst_axis_1e-16_ohm_m2": 14.6}, "ground_state": {"method": "r²SCAN", "program": "dft", "energy_above_hull_meV_per_atom": 23, "magnetic_order": "none"}, "notes_on_the_results": {"notes": ["The plasma frequency is 4.94 eV in the ab plane and 6.17 along c, with a root mean square of 5.38.", "The resistivity times λ is 14.6 × 10⁻¹⁶ Ω m² in the ab plane and 8.51 along c, with a harmonic mean of 11.8.", "A check of the slopes at some points suggests that the interpolation makes the plasma frequency about 4% too low.", "The remaining notes are on the crystal's structure and ground state.", "Learned potentials relaxed some other structures of this formula and put them higher, and DFT didn't calculate them, so one may still be lower."]}, "run_times": {"this_property": ["r²SCAN single point with band energies, 6 runs (4 atoms, 700 k-points): from 4 s (bands at 80 k-points) to 10 s (bands at 468 k-points) on 4 vCPUs (AMD EPYC), summing to 44 s.", "r²SCAN single point with band energies (4 atoms, 700 k-points, bands at 1,152 k-points): 12 s on 16 vCPUs (AMD EPYC).", "BoltzTraP2, band interpolation and Boltzmann transport, 4 runs (4 atoms, 4 bands): from 11 s (80 irreducible k-points) to 22 s (1,152 irreducible k-points) on 4 vCPUs (AMD EPYC), summing to 55 s.", "Together these used 9.8 vCPU-minutes."]}}